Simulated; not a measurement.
{"formula": "SnGe", "space_group": "F-43m", "property": "Mössbauer parameters", "of": {"nucleus": "119Sn"}, "method": {"name": "r²SCAN", "program": "dft", "known_error": "In our tests its isomer shifts missed 27 measured ones by 0.12 mm/s on average, and its splittings were typically a quarter off, and too large for tin(II)."}, "notes": ["The parameters are for atoms at rest. Velocities are for the γ ray of 23.87 keV.", "The isomer shift is against CaSnO₃ or SnO₂, from the density at the nucleus by a straight line that is fitted to the measured shifts of 27 sites. How well it ranks similar crystals hasn't been tested.", "The values leave out spin–orbit coupling.", "The remaining notes are on the crystal's structure and ground state.", "r²SCAN puts grey tin, the reference for Sn, about 0.1 eV per atom too far below white tin, the metal (against the real difference in Mehl et al., arXiv:2010.07168). So a metal's formation energy can be about 0.1 eV too high for each Sn atom, as our fit to measured intermetallics also finds, with a wide scatter. That changes its energy above the hull only where elemental Sn is a competing phase."], "caution": "The crystal's structure or ground state is in some doubt; see the notes after the results.", "structure": {"cell": {"a": 6.129}, "sites": [["Sn", "4a", 0, 0, 0], ["Ge", "4c", 0.25, 0.25, 0.25]], "relaxed_in": "r²SCAN", "starting_structure": "a calculated one from the Alexandria database"}, "values": {"sites": {"Sn": {"isomer_shift_mm_per_s": 1.89, "quadrupole_splitting_mm_per_s": 0}}}, "ground_state": {"method": "r²SCAN", "program": "dft", "energy_above_hull_meV_per_atom": 30, "magnetic_order": "none"}, "notes_on_the_results": {"notes": ["By Löwdin's projections, Sn's valence shell holds 1.30 s and 2.42 p electrons. These counts move charge from anions to cations, so they compare only between sites with like neighbours, and to about 0.03 electron. In a few test crystals an s electron was worth about +3.6 mm/s of shift, and a p electron −0.4.", "The remaining notes are on the crystal's structure and ground state.", "Only estimates put some other structures of this formula higher, so one may still be lower. They rest partly on a stored DFT result in the DFT code's r²SCAN+rVV10, shifted by a fit to the scale of the DFT code's r²SCAN, and partly on a structure that a learned potential relaxed, and DFT didn't.", "The ground state's bands, in r²SCAN, touch or overlap only slightly, and that functional can close a real gap."]}, "run_times": {"this_property": ["r²SCAN single point with electric field gradients, 2 runs (2 atoms): 7 s (19×19×19 k-mesh) and 14 s (26×26×26 k-mesh) on 4 vCPUs (AMD EPYC).", "r²SCAN single point (2 atoms, 15×15×15 k-mesh): 6 s on 4 vCPUs (AMD EPYC).", "Together these used 1.8 vCPU-minutes."]}}